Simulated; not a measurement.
{"title": "Pb (adatom) + Ge (top layer) → Pb (top layer) + Ge (adatom), on Ge(001)-2×1, with its path", "sort": "an adatom's exchange into the top layer", "process": "epitaxy on Ge from the vapour, or its doping, pretreatment or contamination", "equation": "Pb (adatom) + Ge (top layer) → Pb (top layer) + Ge (adatom)", "surface": "Ge(001)-2×1: rows of dimers, eight to a cell. It is clean. Before the step it holds one adatom, in the lowest place that was found outside the top layer. The displaced atom ends wherever the lowest path that was found leaves it, which needn't be its own lowest place.", "series": [{"series": "an adatom's exchange into the top layer, as the dopant changes (crystal: Ge; face: (001)-2×1; cover: none)", "what_changes": "the dopant", "here": "Pb"}, {"series": "an adatom's exchange into the top layer, as the crystal changes (dopant: Pb; face: (001)-2×1; cover: none)", "what_changes": "the crystal", "here": "Ge"}], "method": {"slab": "The slab has 7 atomic layers, and was built at the bulk's r²SCAN+rVV10 lattice constants. Its lowest two layers are held, as is the underside's ending of H. The top's reconstruction and cover were chosen, and weren't tested against others. For this record DFT relaxed all but the 64 held atoms of the slab's 145 (PbGe₁₁₂H₃₂), in a periodic cell of 16.00 by 16.00 Å at 90° (2.56 nm²) that is 25 Å high.", "dft": "Plane-wave PAW DFT in our DFT code, with a cutoff of 510 eV (around which the plane waves fade out), the single k-point (0.25, 0.25), Gaussian smearing of 0.02 eV and a dipole correction. Structures were converged on r²SCAN+rVV10's own forces, to 0.03 eV/Å unless a doubt says otherwise, by our optimiser, in which a learned potential only chooses the next point. Each energy is then a single point with a search for lower electronic states, magnetic ones included. The values in HSE06-D3(BJ), rev-vdW-DF2 and RPBE are such single points on r²SCAN+rVV10's structures, and not those methods' own minima or saddles. RPBE has no dispersion term, so can put a state that dispersion binds, as it does a large adsorbed molecule, far too high.", "search": "Paths were searched with the potential PET-MAD (PET-MAD-S 1.6, learned from r²SCAN without spin), with D3(BJ) added. It relaxed 28 chains of images to 7 given ends, and found 28 paths, repeats included. 6 of the lowest paths were then tried in DFT. The record gives one that runs downhill from the gas if there is one, and otherwise the lowest, preferring those without side reactions. Each saddle has a negative curvature in DFT, and was followed down on both sides. A lower path, or another reaction altogether, may exist.", "zero_point_terms": "They are harmonic, from the vibrations of 6 atoms at and around the reacting bonds, with all the others held. Each is for r²SCAN+rVV10's own states, and needn't suit a method whose value is between others. ", "warnings": "The optimiser's points go through the program's interface for dynamics, which can warn of a trajectory's energy whenever the search jumps to an unrelated structure. A real change of electronic state at a given structure shows against its single point, and is then listed as a doubt."}, "known_errors": ["This sort of step hasn't been checked against measurements. Where 17 of our saddles' energies from the gas were set against experiments, mostly for small molecules on silicon and metals, r²SCAN+rVV10 was off by 0.38 eV on average (70% of their mean size), and too low in 16. On the same structures the error was 0.30 eV (55%) in rev-vdW-DF2, 0.28 eV (51%) in RPBE.", "In 94 random steps of this kind, a second search with two to four times the tries found a path more than 0.1 eV lower, or one with no barrier, in 6, where barriers averaged 1.0 eV. Six slower ones hadn't ended, and neither search can find a mechanism that wasn't among its routes.", "On our structures, mostly of non-metals, VASP's single points repeated 133 of r²SCAN+rVV10's barriers to 0.008 eV on average (1% of their mean size), and 159 reaction energies to 0.012 eV (1%). A finer k-mesh moved such values by under 0.01 eV on average (under 1%), and by 0.17 eV at most.", "Energies are electronic ones, extrapolated to no smearing, with no zero-point, thermal or entropy terms and no spin–orbit coupling. They hold for this slab and coverage, and the slab's size wasn't varied for this case."], "reacting_bonds": {"site_and_mechanism": "the Pb adatom takes a top Ge atom's place, and pushes it out onto the surface"}, "outcome": "Three saddles were found on the path.", "values": [{"quantity": "barrier", "definition": "The energy of saddle 1 less that of the surface before the step. It's the path's largest rise from a minimum to a later saddle.", "eV": {"r²SCAN+rVV10": 1.18, "HSE06-D3(BJ)": 1.14, "rev-vdW-DF2": 1.11, "RPBE": 1.23}, "agreement": "The slab's 3 methods with dispersion span 0.07 eV, or 6% of r²SCAN+rVV10's value.", "zero_point_term_to_add_eV": {"r²SCAN+rVV10": 0.0}}, {"quantity": "reverse barrier", "definition": "The energy of saddle 1 less that of the path's end. It's the largest such rise on the way back from the path's end.", "eV": {"r²SCAN+rVV10": 0.95, "HSE06-D3(BJ)": 0.91, "rev-vdW-DF2": 0.9, "RPBE": 0.99}, "agreement": "The slab's 3 methods with dispersion span 0.05 eV, or 5% of r²SCAN+rVV10's value.", "zero_point_term_to_add_eV": {"r²SCAN+rVV10": 0.0}}, {"quantity": "reaction energy", "definition": "The energy of the path's end less that of the surface before the step. It's negative where the step releases energy. The product is the minimum in which this path ends, and may not be the lowest.", "eV": {"r²SCAN+rVV10": 0.23, "HSE06-D3(BJ)": 0.23, "rev-vdW-DF2": 0.21, "RPBE": 0.24}, "agreement": "The slab's 3 methods with dispersion agree on the sign, and span 0.02 eV, or 9% of r²SCAN+rVV10's value. RPBE, without dispersion, has the same sign as r²SCAN+rVV10.", "zero_point_term_to_add_eV": {"r²SCAN+rVV10": 0.0}}], "rate_constants": {"about": "log₁₀ of rates in s⁻¹ over one saddle at one site, by harmonic transition-state theory. Each takes its method's energies, and r²SCAN+rVV10's quantum vibrations of the atoms that the zero-point terms cover, with those under 50 cm⁻¹ raised to that. The spread is that of the methods with dispersion. It isn't the whole error, since tunnelling, other paths, anharmonic motion and the other atoms' entropy are left out. None is given where a barrier is too low for the theory, or from a molecule that the method binds by under 3kT. They haven't been checked against measurements, and aren't rates of growth or etching.", "tables": [{"of": "From the surface before the step over saddle 1.", "rates": [{"celsius": 300, "log10_per_second": {"r²SCAN+rVV10": 2.0, "HSE06-D3(BJ)": 2.4, "rev-vdW-DF2": 2.7, "RPBE": 1.6}, "spread_in_decades": 0.7}, {"celsius": 400, "log10_per_second": {"r²SCAN+rVV10": 3.6, "HSE06-D3(BJ)": 3.9, "rev-vdW-DF2": 4.1, "RPBE": 3.2}, "spread_in_decades": 0.5}, {"celsius": 500, "log10_per_second": {"r²SCAN+rVV10": 4.7, "HSE06-D3(BJ)": 5.0, "rev-vdW-DF2": 5.2, "RPBE": 4.4}, "spread_in_decades": 0.5}]}, {"of": "Backwards from the path's end over saddle 1. ", "rates": [{"celsius": 300, "log10_per_second": {"r²SCAN+rVV10": 4.0, "HSE06-D3(BJ)": 4.4, "rev-vdW-DF2": 4.5, "RPBE": 3.6}, "spread_in_decades": 0.5}, {"celsius": 400, "log10_per_second": {"r²SCAN+rVV10": 5.2, "HSE06-D3(BJ)": 5.5, "rev-vdW-DF2": 5.6, "RPBE": 4.9}, "spread_in_decades": 0.4}, {"celsius": 500, "log10_per_second": {"r²SCAN+rVV10": 6.1, "HSE06-D3(BJ)": 6.4, "rev-vdW-DF2": 6.5, "RPBE": 5.9}, "spread_in_decades": 0.4}]}]}, "states": {"about": "All of these are r²SCAN+rVV10's, unless a key names another method. An atom's number is its place in the cell, and a bonded neighbour is any atom within about 1.3 times the sum of the covalent radii, which at a saddle can be a mere contact. Energies count from the surface before the step, with any arriving gas far away. An imaginary wavenumber is from DFT's curvature along a direction that the optimiser's model gave, so its size is a lower limit. Bader's charges are left out where their basins were doubtful, and on a slab with covalent bonds between like atoms, where their signs can mislead. Löwdin's are on another scale, and are too positive by the electrons that their orbitals miss, as their mean shows. A slab's gap and edges are those of the whole thin slab at its k-points, surface states and underside included, so they aren't the material's own. Those points omit Γ, so they can overstate even the slab's gap, and serve only to compare states. The dipole is the whole cell's, and is positive where its positive end is on top.", "in_order": [{"state": "the surface before the step", "is": "a minimum", "energy_eV": 0.0, "bonded_neighbours_Å": {"Ge12": "Ge11 2.50, Ge28 2.50, Ge24 2.55, Pb145 2.89", "Pb145": "Ge8 2.76, Ge12 2.89, Ge24 2.94"}, "loewdin_charges_e": {"Ge12": -0.11, "Pb145": 0.34, "mean of all atoms": 0.03}, "gap_eV": {"r²SCAN+rVV10": 0.62, "HSE06-D3(BJ)": 0.94}, "band_edges_from_the_vacuum_eV": {"r²SCAN+rVV10": {"highest_filled": -4.88, "lowest_empty": -4.27}, "HSE06-D3(BJ)": {"highest_filled": -4.95, "lowest_empty": -4.01}}, "dipole_e_Å": 0.09}, {"state": "the path's start", "is": "a minimum", "energy_eV": 0.0}, {"state": "saddle 1", "is": "a saddle", "energy_eV": 1.18, "imaginary_wavenumber_per_cm": 29, "bonded_neighbours_Å": {"Ge12": "Ge11 2.44, Ge28 2.50, Pb145 2.71", "Pb145": "Ge12 2.71, Ge24 2.76"}, "loewdin_charges_e": {"Ge12": -0.1, "Pb145": 0.33, "mean of all atoms": 0.03}, "gap_eV": {"r²SCAN+rVV10": 0.36, "HSE06-D3(BJ)": 0.62}, "dipole_e_Å": 0.03, "other_bonds_since_the_reactants": "Ge8–Pb145 and Ge12–Ge24 parted"}, {"state": "intermediate 1", "is": "a minimum", "energy_eV": 1.1, "other_bonds_since_the_reactants": "Ge28–Pb145 formed, and Ge8–Pb145 and Ge12–Ge24 parted"}, {"state": "saddle 2", "is": "a saddle", "energy_eV": 1.12, "imaginary_wavenumber_per_cm": 41, "bonded_neighbours_Å": {"Ge12": "Ge11 2.43, Ge28 3.00, Pb145 2.73", "Pb145": "Ge12 2.73, Ge24 2.76, Ge28 2.91"}, "loewdin_charges_e": {"Ge12": -0.01, "Pb145": 0.2, "mean of all atoms": 0.03}, "gap_eV": {"r²SCAN+rVV10": 0.62, "HSE06-D3(BJ)": 0.93}, "dipole_e_Å": 0.01, "other_bonds_since_the_reactants": "Ge28–Pb145 formed, and Ge8–Pb145 and Ge12–Ge24 parted"}, {"state": "intermediate 2", "is": "a minimum", "energy_eV": 0.46, "other_bonds_since_the_reactants": "Ge11–Pb145, Ge12–Ge15, Ge12–Ge27 and Ge28–Pb145 formed, and Ge8–Pb145, Ge12–Ge24 and Ge12–Ge28 parted"}, {"state": "saddle 3", "is": "a saddle", "energy_eV": 0.77, "imaginary_wavenumber_per_cm": 85, "bonded_neighbours_Å": {"Ge12": "Ge11 2.34, Ge15 2.83, Ge27 2.89", "Pb145": "Ge28 2.80, Ge24 2.85, Ge11 3.01"}, "loewdin_charges_e": {"Ge12": 0.22, "Pb145": 0.17, "mean of all atoms": 0.03}, "gap_eV": {"r²SCAN+rVV10": 0.4, "HSE06-D3(BJ)": 0.72}, "dipole_e_Å": 0.11, "other_bonds_since_the_reactants": "Ge11–Pb145, Ge12–Ge15, Ge12–Ge27 and Ge28–Pb145 formed, and Ge8–Pb145, Ge12–Ge24, Ge12–Ge28 and Ge12–Pb145 parted"}, {"state": "the path's end", "is": "a minimum", "energy_eV": 0.23, "bonded_neighbours_Å": {"Ge12": "Ge11 2.49, Ge15 2.58, Ge27 2.59", "Pb145": "Ge28 2.79, Ge24 2.81, Ge11 2.84"}, "loewdin_charges_e": {"Ge12": 0.08, "Pb145": 0.15, "mean of all atoms": 0.03}, "gap_eV": {"r²SCAN+rVV10": 0.59, "HSE06-D3(BJ)": 0.93}, "dipole_e_Å": 0.03, "other_bonds_since_the_reactants": "Ge11–Pb145, Ge12–Ge15, Ge12–Ge27 and Ge28–Pb145 formed, and Ge8–Pb145, Ge12–Ge24, Ge12–Ge28 and Ge12–Pb145 parted"}]}, "structures": {"about": "Positions in Å of the reacting groups and the atoms that hold them, with the vacuum along +z. The slab is periodic in its plane, so two bonded atoms may be printed a cell apart. The minima and saddles are r²SCAN+rVV10's.", "the path's start": "Ge8 11.18 4.08 15.41; Ge11 8.91 7.97 14.90; Ge12 11.33 7.92 15.49; Ge15 8.62 12.01 15.76; Ge24 11.88 6.01 13.89; Ge27 8.10 10.14 14.14; Ge28 11.96 9.93 14.14; Pb145 12.96 5.81 16.61", "saddle 1": "Ge8 11.02 3.83 14.86; Ge11 8.88 8.03 14.83; Ge12 10.94 8.69 15.95; Ge15 8.58 11.98 15.73; Ge24 11.98 5.90 14.09; Ge27 8.03 10.16 14.06; Ge28 11.84 10.03 14.05; Pb145 13.26 7.29 16.09", "saddle 2": "Ge8 11.02 3.94 14.89; Ge11 8.73 8.05 15.12; Ge12 10.43 9.03 16.56; Ge15 8.55 11.95 15.72; Ge24 11.99 6.01 14.11; Ge27 8.03 10.11 14.04; Ge28 11.87 10.02 14.12; Pb145 12.84 7.93 15.91", "saddle 3": "Ge8 10.98 3.98 14.88; Ge11 8.39 7.91 15.33; Ge12 7.86 9.58 16.88; Ge15 8.71 11.98 15.64; Ge24 11.87 6.12 14.17; Ge27 8.10 10.05 14.04; Ge28 11.94 9.92 14.12; Pb145 11.29 8.10 16.14", "the path's end": "Ge8 11.00 3.98 14.88; Ge11 8.70 8.15 15.46; Ge12 7.17 9.95 16.26; Ge15 8.69 11.88 15.48; Ge24 11.93 6.09 14.15; Ge27 8.08 10.03 13.83; Ge28 11.99 9.88 14.11; Pb145 11.45 8.03 16.12"}, "run_times": ["relaxations with the learned potential PET-MAD and D3(BJ), 5 runs (145 atoms): 69 to 277 s each on 8 vCPUs (AMD EPYC, Intel Xeon).", "r²SCAN+rVV10 relaxation in our DFT code, with the learned potential PET-MAD choosing the steps, 10 runs (145 atoms): 136 to 743 s each on 16 vCPUs (AMD EPYC, Intel Xeon).", "r²SCAN+rVV10 single point in our DFT code, with a search for lower electronic states, 26 runs (145 atoms): 293 to 1,882 s each on 16 vCPUs (AMD EPYC, AMD EPYC 9755, Intel Xeon).", "search for the step's paths with the learned potential PET-MAD and D3(BJ) (145 atoms): 5,987 s on 16 vCPUs (AMD EPYC).", "r²SCAN+rVV10 search for saddles and their ends in our DFT code, with the learned potential PET-MAD choosing the steps, 2 runs (145 atoms): 22,097 to 29,278 s each on 16 vCPUs (AMD EPYC, Intel Xeon).", "rev-vdW-DF2 single point in our DFT code, with a search for lower electronic states (145 atoms): 222 s on 16 vCPUs (AMD EPYC).", "RPBE single point in our DFT code, with a search for lower electronic states (145 atoms): 288 s on 16 vCPUs (Intel Xeon).", "HSE06-D3(BJ) single point in our DFT code, with a search for lower electronic states (145 atoms): 46 s on one H100.", "rev-vdW-DF2 single points on 4 structures in our DFT code, with a search for lower electronic states (145 atoms): 565 s on 16 vCPUs (AMD EPYC).", "RPBE single points on 4 structures in our DFT code, with a search for lower electronic states (145 atoms): 1,114 s on 16 vCPUs (Intel Xeon).", "HSE06-D3(BJ) single points on 4 structures in our DFT code, with a search for lower electronic states (145 atoms): 170 s on one H100.", "r²SCAN+rVV10 force constants by finite differences in our DFT code, 5 runs (145 atoms): 987 to 2,721 s each on 16 vCPUs (AMD EPYC, Intel Xeon)."]}